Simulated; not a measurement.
{"formula": "PdCuZn6", "space_group": "C2/m", "property": "electric field gradients and quadrupole couplings", "method": {"name": "r²SCAN", "program": "our DFT code", "known_error": "In our tests on 74 crystals, 83 quadrupole couplings of various elements lay typically 10% from the measured ones, and within 25% four times in five, though small ones can be far off."}, "notes": ["The gradients are for atoms at rest. Vzz is the tensor's principal value of largest size. A coupling is the size of eQVzz/h, for the isotope's tabulated quadrupole moment Q (Stone, IAEA, INDC(NDS)-0833, 2021). A site's number counts its element's sites in the structure's order.", "The gradient at Pd is what is left of large parts that cancel. In our repeats of gradients over 0.3 × 10²¹ V/m² that passed our other checks, our DFT code's and VASP's sizes differed by over a quarter at 3 of 36 sites of Pd and 12 of 55 of Pt."], "caution": "Some of these results are doubtful; see the notes after them.", "structure": {"cell": {"a": 11.8, "b": 4.321, "c": 4.703, "beta": 112.56}, "sites": [["Pd", "2a", 0, 0, 0], ["Cu", "2d", 0, 0.5, 0.5], ["Zn", "4i", 0.1209, 0, 0.5886], ["Zn", "4i", 0.2522, 0, 0.1767], ["Zn", "4i", 0.3722, 0, 0.8083]], "relaxed_in": "r²SCAN", "starting_structure": "a calculated one from the Alexandria database"}, "values": {"sites": {"Pd": {"Vzz_1e21_V_per_m2": -2.47, "asymmetry": 0.46, "isotope": "105Pd", "quadrupole_coupling_size_MHz": 39.4, "highest_NQR_line_MHz": 11.4}, "Cu": {"Vzz_1e21_V_per_m2": 1.48, "asymmetry": 0.73, "Vzz_axis": "at 62° to its shortest bond (to Zn)", "isotope": "63Cu", "quadrupole_coupling_size_MHz": 7.89, "highest_NQR_line_MHz": 4.28}, "Zn1": {"Vzz_1e21_V_per_m2": -2.94, "asymmetry": 0.85, "isotope": "67Zn", "quadrupole_coupling_size_MHz": 8.68, "highest_NQR_line_MHz": 2.35}, "Zn2": {"Vzz_1e21_V_per_m2": 1.9, "asymmetry": 0.82, "isotope": "67Zn", "quadrupole_coupling_size_MHz": 5.62, "highest_NQR_line_MHz": 1.53}, "Zn3": {"Vzz_1e21_V_per_m2": 3.82, "asymmetry": 0.23, "isotope": "67Zn", "quadrupole_coupling_size_MHz": 11.3, "highest_NQR_line_MHz": 3.34}}}, "ground_state": {"method": "r²SCAN", "program": "our DFT code", "energy_above_hull_meV_per_atom": 72, "magnetic_order": "none"}, "notes_on_the_results": {"notes": ["By Löwdin's projections, Cu's d orbitals hold 9.83 electrons, and dxy + dx²−y² − (dxz + dyz)/2 − dz² is −0.02, with z along the axis of Vzz. These counts move charge from anions to cations, so they compare only between sites with like neighbours, and to about 0.03 electron. A positive imbalance makes Vzz more positive, but uneven p orbitals, which aren't counted, often outweigh it.", "At Pd, Zn1, Zn2 and Zn3, a coarser mesh of k-points may change the gradient by up to a quarter, or by 0.04 × 10²¹ V/m² where it is small.", "Where the asymmetry is near 1, Vzz's sign and axis say little."]}, "run_times": {"this_property": ["Our DFT code, r²SCAN single point with electric field gradients, 2 runs (8 atoms): 21 s (1,890 k-points) and 44 s (3,840 k-points) on 16 vCPUs (AMD EPYC).", "Our DFT code, r²SCAN single point (8 atoms, 864 k-points): 17 s on 16 vCPUs (AMD EPYC).", "Together these used 22 vCPU-minutes."]}}